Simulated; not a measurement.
{"formula": "MnSn2O6", "space_group": "P4_2/mnm", "property": "Bader charges", "method": {"name": "r²SCAN+U (U = 1.7 eV on Mn), with Bader's analysis of the density", "program": "our DFT code", "known_error": "In our tests on over 100 crystals, our DFT code's and VASP's mean charges of an element differed by 0.01 e in the median, and by about 0.3 e at most, in perchlorates, where our DFT code's match a calculation with all the electrons."}, "notes": ["A Bader charge is not an oxidation state: in a salt it's usually smaller, and in an alloy it also counts how the atoms share the space.", "Our own script averages the atoms' charges, and gives any maximum of the density on a bond between two like atoms of a non-metal or metalloid to those atoms.", "The values leave out spin–orbit coupling.", "The remaining notes are on the crystal's structure and ground state.", "In our tests on oxides, the gap in r²SCAN with a U missed measured ones by 0.5 eV on average, and was about as often too wide as too narrow.", "r²SCAN+U can choose the wrong magnetic order, or give one to a crystal that really has none."], "values": {"mean_charges_e": {"Mn": 2.08, "Sn": 2.62, "O": -1.22}, "mean_basin_volumes_Å3": {"Mn": 6.8, "Sn": 9.8, "O": 12.3}}, "structure": {"cell": {"a": 4.641, "c": 9.306}, "sites": [["Mn", "2a", 0, 0, 0], ["Sn", "4e", 0, 0, 0.3339], ["O", "4f", 0.2928, 0.2928, 0], ["O", "8j", 0.3123, 0.3123, 0.3425]], "relaxed_in": "r²SCAN+U (U = 1.7 eV on Mn)", "starting_structure": "a calculated one from the Alexandria database"}, "ground_state": {"method": "r²SCAN+U", "program": "our DFT code", "energy_above_hull_meV_per_atom": 40, "magnetic_order": "ferromagnetic"}, "run_times": {"this_property": ["Our DFT code, r²SCAN+U single point with Bader charges (18 atoms, 256 k-points, spin-polarised): 24 s on 16 vCPUs (AMD EPYC)."]}}